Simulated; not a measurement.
{"formula": "C14H8AgN3O3", "space_group": "P-1", "property": "band gap under pressure", "method": {"name": "r²SCAN+rVV10, from cells of slightly less and more volume with the shape and atoms relaxed, at 0 K", "program": "dft", "known_error": "In our tests of r²SCAN on nine mostly stiff crystals without moments, the gap's dE/d ln V was on average 1.0 eV from the measured one and its dE/dP 7 meV per GPa, though a soft crystal's error per GPa can be many times that."}, "notes": ["Its molecules, chains or layers are only weakly bound to one another, so the modulus, and any slope per GPa, is rough.", "The remaining notes are on the crystal's structure and ground state.", "r²SCAN+rVV10 puts Cu's and Ag's filled d levels too high, so such a compound's gap is typically 0.6 to 1.1 eV too narrow, and can close."], "caution": "The crystal's structure or ground state is in some doubt; see the notes after the results.", "values": {"gap_slope_with_pressure_meV_per_GPa": 100, "gap_slope_with_log_volume_eV": -1.38, "least_direct_gap_slope_with_log_volume_eV": -1.33, "hydrostatic_bulk_modulus_GPa": 13.8}, "structure": {"cell": {"a": 6.969, "b": 10.105, "c": 10.403, "alpha": 112.79, "beta": 95.1, "gamma": 106.18}, "sites": [["Ag", "2i", 0.1651, 0.0672, 0.1761], ["C", "2i", 0.0388, 0.6966, 0.3656], ["C", "2i", 0.0597, 0.7529, 0.6134], ["C", "2i", 0.0951, 0.223, 0.6239], ["C", "2i", 0.1145, 0.682, 0.4855], ["C", "2i", 0.1502, 0.1605, 0.4936], ["C", "2i", 0.2979, 0.0882, 0.4852], ["C", "2i", 0.3783, 0.5783, 0.9058], ["C", "2i", 0.3694, 0.6504, 0.0476], ["C", "2i", 0.4202, 0.1158, 0.9483], ["C", "2i", 0.4293, 0.0323, 0.4955], ["C", "2i", 0.4703, 0.8066, 0.1216], ["C", "2i", 0.487, 0.6643, 0.8415], ["C", "2i", 0.4945, 0.5948, 0.6957], ["C", "2i", 0.4974, 0.5328, 0.5695], ["O", "2i", 0.054, 0.2743, 0.924], ["O", "2i", 0.0845, 0.8512, 0.9591], ["O", "2i", 0.0829, 0.3921, 0.1534], ["N", "2i", 0.0197, 0.2747, 0.0393], ["N", "2i", 0.0688, 0.1684, 0.3748], ["N", "2i", 0.4112, 0.1833, 0.085], ["H", "2i", 0.1158, 0.7454, 0.7101], ["H", "2i", 0.0801, 0.6445, 0.2648], ["H", "2i", 0.157, 0.2075, 0.7141], ["H", "2i", 0.2164, 0.6177, 0.4813], ["H", "2i", 0.3017, 0.457, 0.8455], ["H", "2i", 0.2831, 0.5832, 0.0967], ["H", "2i", 0.337, -0.0059, 0.8938], ["H", "2i", 0.4654, 0.8689, 0.2317]], "relaxed_in": "r²SCAN+rVV10", "starting_structure": "a measured one from the Crystallography Open Database"}, "ground_state": {"method": "r²SCAN+rVV10", "program": "dft", "energy_above_hull_meV_per_atom": 514, "band_gap_eV": 1.75, "magnetic_order": "none"}, "notes_on_the_results": {"notes": ["With 2% less and more volume (steps of 0.02 in ln V), and the shape and atoms relaxed, the pressure changes by +0.30 and −0.25 GPa, which is a bulk modulus of 13.8 GPa. Each 1% of volume changes a by 0.74%, b by −0.21% and c by 0.20%, and the angles too.", "The r²SCAN+rVV10 gap changes by +27 meV when squeezed and by −29 meV when stretched, so dE/d ln V is −1.38 eV and dE/dP is 100.3 meV per GPa.", "The least direct gap changes by +27 meV when squeezed and by −26 meV when stretched, so its dE/d ln V is −1.33 eV and its dE/dP is 96.5 meV per GPa.", "The remaining notes are on the crystal's structure and ground state.", "The crystal's relaxation moved far from the starting structure.", "Its volume ends 7% smaller than in the measured structure from which it began. The calculation leaves out thermal and zero-point expansion."]}, "run_times": {"this_property": ["r²SCAN+rVV10 relaxation in a fixed cell, 11 runs (58 atoms, 80 k-points): from 35 s (1 step) to 3.9 min (5 steps) on 16 vCPUs, summing to 21 min.", "r²SCAN+rVV10 single point with band energies, 3 runs (58 atoms, 24 k-points): from 25 s (bands at 57 k-points) to 32 s (bands at 66 k-points) on 16 vCPUs (AMD EPYC), summing to 88 s.", "Together these used 5.9 vCPU-hours."]}}